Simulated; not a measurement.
{"formula": "Cu2InAlTe4", "space_group": "I-4", "property": "relaxed structure and formation energy", "method": {"name": "r²SCAN+rVV10", "program": "dft", "known_error": "On compounds with a large volume per atom in our tests, it missed measured formation enthalpies by 0.06 eV per atom and volumes by 1.7% on average. Its competing phases and elements may have used one too. Put on one zero, their energies agreed within 0.13 meV per atom in nine of ten, but about one magnetic run in fifty ended in another state."}, "notes": ["A learned potential took the relaxation's first steps, and DFT finished it. No distortion of lower symmetry was looked for, except any that an order of spins or orbitals brings, so the crystal may be unstable against one.", "The values with spin–orbit coupling rest on a further run, with no atom moved. All the others leave it out.", "The hull is built from a list of measured and predicted phases of these elements, in the same method. Most of those were relaxed by a learned potential and then loosely by DFT, which in a few left the potential's cell as it was.", "In our tests the cohesive energies of 22 transition metals missed by 0.4 eV per atom on average, and a compound carries its elements' errors in proportion.", "A label such as Cu1 counts that element's sites, in the structure's order.", "The formation energy is relative to fcc Cu, fcc In, fcc Al and trigonal Te.", "Our list of phases has no other structure of this formula, so none was compared.", "r²SCAN+rVV10 puts Cu's and Ag's filled d levels too high, so such a compound's gap is typically 0.6 to 1.1 eV too narrow, and can close.", "With spin–orbit coupling a gap in r²SCAN+rVV10 is usually too narrow, so it needn't be nearer the real one than the gap without."], "values": {"formation_energy_eV_per_atom": -0.363, "energy_above_hull_meV_per_atom": 2, "cohesive_energy_eV_per_atom": 3.45, "band_gap_eV": 0.99, "gap_is_direct": true, "least_direct_gap_eV": 0.99, "density_g_per_cm3": 5.7, "volume_Å3_per_atom": 28.39, "magnetic_order": "none", "formation_energy_with_spin_orbit_eV_per_atom": -0.354, "band_gap_with_spin_orbit_eV": 0.81, "least_direct_gap_with_spin_orbit_eV": 0.81, "dimensions_of_bonding": 3, "is_polar": false, "nearest_neighbours_Å": {"Cu–Te": 2.56, "Al–Te": 2.64, "In–Te": 2.8}, "neighbours": {"Cu1": "4 Te at 2.56 Å [CuTe₄ tetrahedron, angles 103 to 113°]", "Cu2": "4 Te at 2.58 Å [CuTe₄ tetrahedron]", "In": "4 Te at 2.80 Å [InTe₄ tetrahedron]", "Al": "4 Te at 2.64 Å [AlTe₄ tetrahedron]", "Te": "2 Cu at 2.56 and 2.58 Å, 1 Al at 2.64 Å and 1 In at 2.80 Å"}, "lowest_mixture_of_other_formulas": [{"formula": "CuAlTe2", "space_group": "I-42d", "share_of_atoms": 0.5, "formation_energy_eV_per_atom": -0.398, "structure_is_from": "the Materials Project"}, {"formula": "CuInTe2", "space_group": "I-42d", "share_of_atoms": 0.5, "formation_energy_eV_per_atom": -0.333, "structure_is_from": "the Materials Project"}], "energy_above_that_mixture_meV_per_atom": 2}, "structure": {"cell": {"a": 6.106, "c": 12.182}, "sites": [["Cu", "2a", 0, 0, 0], ["Cu", "2c", 0, 0.5, 0.25], ["In", "2b", 0, 0, 0.5], ["Al", "2d", 0, 0.5, 0.75], ["Te", "8g", 0.2286, 0.2372, 0.1303]], "relaxed_in": "r²SCAN+rVV10", "before_relaxation": {"source": "a calculated one, made by putting other elements into a structure from the Materials Project or the Crystallography Open Database and relaxing it with the learned potential PET-OMat", "space_group": "I-4", "cell": {"a": 6.189, "c": 12.344}, "sites": [["Cu", "2a", 0, 0, 0], ["Cu", "2c", 0, 0.5, 0.25], ["In", "2b", 0, 0, 0.5], ["Al", "2d", 0, 0.5, 0.75], ["Te", "8g", 0.2285, 0.2362, 0.1307]]}}, "notes_on_the_results": {"notes": ["Through its 4 Te, each Cu shares corners with 4 Cu (Cu–Te–Cu 114°), 4 In and 4 Al. Through its 4 Te, In shares corners with 8 Cu and 4 Al. Through its 4 Te, Al shares corners with 8 Cu and 4 In.", "No moments survive from a start with parallel spins.", "The band gap is direct, at Γ."]}, "run_times": {"relaxation_and_ground_state": ["r²SCAN+rVV10 single point, 4 runs (8 atoms): from 8 s (4×4×4 k-mesh) to 17 s (6×6×6 k-mesh) on 4 vCPUs (AMD EPYC), summing to 51 s.", "r²SCAN+rVV10 relaxation (8 atoms, 75 k-points, 5 steps): 17 s on 4 vCPUs (AMD EPYC).", "r²SCAN+rVV10 single point with band energies (8 atoms, 5×5×5 k-mesh, bands at 97 k-points): 10 s on 16 vCPUs (AMD EPYC).", "r²SCAN+rVV10 single point with band energies (8 atoms, 5×5×5 k-mesh, bands at 3 k-points): 10 s on 4 vCPUs (AMD EPYC).", "r²SCAN+rVV10+SOC single point with band energies, 2 runs (8 atoms, 4×4×4 k-mesh): 12 s (bands at 8 k-points) and 14 s (with a search for the band edges over many further k-points) on 16 vCPUs (AMD EPYC).", "Together these used 15 vCPU-minutes."]}}